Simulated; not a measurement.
{"formula": "SrGaSnH", "space_group": "P3m1", "property": "band gap", "method": {"name": "HSE06, without phonons or spin–orbit coupling, but for the values that name the coupling", "program": "dft", "known_error": "In our tests on 27 semiconductors to which it gave under 1 eV, HSE06 missed the measured gap by 0.2 eV on average."}, "notes": ["HSE06's band edges were sought on its k-mesh, at points where the ground state's bands lie at or near their edges, and where its own levels pointed to a narrower gap. So a place that symmetry doesn't fix is usually taken from those bands, and is only rough.", "The change that spin–orbit coupling makes to the gap is from HSE06 made self-consistent with it.", "In our tests on 16 gaps under 4 eV, HSE06 with the coupling was 0.2 eV narrower than measured on average, and it can be 1 eV narrower in an ionic crystal.", "Coordinates of k are in the reciprocal axes of the conventional cell."], "values": {"band_gap_eV": 0.9, "gap_type": "indirect", "valence_top_at": "A", "conduction_bottom_at": "near k = (0.43, 0, 0.12)", "least_direct_gap_eV": 1.21, "least_direct_gap_at": "A", "band_gap_with_spin_orbit_eV": 0.74, "least_direct_gap_with_spin_orbit_eV": 1.05}, "structure": {"cell": {"a": 4.447, "c": 5.164}, "sites": [["Sr", "1a", 0, 0, 0], ["Ga", "1b", "1/3", "2/3", 0.403], ["Sn", "1c", "2/3", "1/3", 0.5471], ["H", "1b", "1/3", "2/3", 0.0708]], "relaxed_in": "r²SCAN", "starting_structure": "a calculated one from the Materials Project"}, "ground_state": {"method": "r²SCAN", "program": "dft", "energy_above_hull_meV_per_atom": 0, "band_gap_eV": 0.76, "band_gap_with_spin_orbit_eV": 0.61, "magnetic_order": "none"}, "run_times": {"this_property": ["HSE06 single point with band energies, 2 runs (4 atoms): 7 s (4×4×4 k-mesh, bands at 1 k-point) and 14 s (180 k-points, bands at 2 k-points) on 16 vCPUs.", "HSE06+SOC single point with band energies (4 atoms, 4×4×4 k-mesh, bands at 1 k-point): 19 s on 16 vCPUs (AMD EPYC).", "Together these used 11 vCPU-minutes."]}}